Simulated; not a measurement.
{"formula": "La5GeS4", "space_group": "I4/m", "property": "relaxed structure and formation energy", "method": {"name": "r²SCAN+rVV10", "program": "dft", "known_error": "On compounds with a large volume per atom in our tests, it missed measured formation enthalpies by 0.06 eV per atom and volumes by 1.7% on average. Its competing phases and elements may have used one too. Put on one zero, their energies agreed within 0.13 meV per atom in nine of ten, but about one magnetic run in fifty ended in another state."}, "notes": ["A learned potential took the relaxation's first steps, and DFT finished it. No distortion of lower symmetry was looked for, except any that an order of spins or orbitals brings, so the crystal may be unstable against one.", "The hull is built from a list of measured and predicted phases of these elements, in the same method. Most of those were relaxed by a learned potential and then loosely by DFT, which in a few left the potential's cell as it was.", "The states at the Fermi level are averaged over about 0.1 eV.", "A label such as La1 counts that element's sites, in the structure's order.", "The formation energy is relative to double hcp La, diamond Ge and orthorhombic S₈.", "Our list of phases has no other structure of this formula, so none was compared."], "structure": {"cell": {"a": 9.42, "c": 5.946}, "sites": [["La", "2a", 0, 0, 0], ["La", "8h", 0.1987, 0.399, 0], ["Ge", "2b", 0, 0, 0.5], ["S", "8h", 0.1018, 0.699, 0]], "relaxed_in": "r²SCAN+rVV10", "before_relaxation": {"source": "a calculated one from the Alexandria database", "space_group": "I4/m", "cell": {"a": 9.438, "c": 5.961}, "sites": [["La", "2a", 0, 0, 0], ["La", "8h", 0.1976, 0.3989, 0], ["Ge", "2b", 0, 0, 0.5], ["S", "8h", 0.1022, 0.6992, 0]]}}, "values": {"formation_energy_eV_per_atom": -2.205, "energy_above_hull_meV_per_atom": 1, "cohesive_energy_eV_per_atom": 5.96, "band_gap_eV": 0.0, "states_at_fermi_level_per_eV_per_atom": 0.44, "unenhanced_sommerfeld_coefficient_mJ_per_K2_per_mol_of_atoms": 1.03, "density_g_per_cm3": 5.64, "volume_Å3_per_atom": 26.38, "magnetic_order": "none", "dimensions_of_bonding": 3, "is_polar": false, "nearest_neighbours_Å": {"La–S": 2.96, "La–Ge": 2.97}, "neighbours": {"La1": "2 Ge at 2.97 Å and 4 S at 2.99 Å", "La2": "5 S (1 at 2.96, 3 at 2.97 and 1 at 2.98 Å) and 1 Ge at 2.99 Å", "Ge": "6 La (2 at 2.97 and 4 at 2.99 Å) [octahedron]", "S": "6 La at 2.96 to 2.99 Å"}, "lowest_mixture_of_other_formulas": [{"formula": "La4GeS3", "space_group": "I4/mmm", "share_of_atoms": 0.8, "formation_energy_eV_per_atom": -2.141, "structure_is_by_analogy": true}, {"formula": "LaS", "space_group": "Fm-3m", "share_of_atoms": 0.2, "formation_energy_eV_per_atom": -2.466, "structure_is_from": "the Materials Project"}], "energy_above_that_mixture_meV_per_atom": 1}, "notes_on_the_results": {"notes": ["Through its 4 S, La1 shares edges with 4 La, and corners with 12 La (La–S–La 90 to 179°). Through its 5 S, La2 shares edges with 8 La, and corners with 9 La (La–S–La 90 to 180°). That count leaves out Ge.", "The relaxed crystal is itself among the listed phases, one from Alexandria.", "No lower state came from starting with parallel spins."]}, "run_times": {"relaxation_and_ground_state": ["The learned potential PET-MAD, first guess at the structure, which DFT may not use (10 atoms): 9 s on 4 vCPUs (Intel Xeon).", "r²SCAN+rVV10 single point, 2 runs (10 atoms): 9 s (160 k-points, light settings) and 13 s (32 k-points, spin-polarised) on 4 vCPUs (AMD EPYC).", "r²SCAN+rVV10 single point, 3 runs (10 atoms): from 8 s to 9 s (both of those: 160 k-points, spin-polarised, light settings) on 16 vCPUs (AMD EPYC), summing to 26 s.", "r²SCAN+rVV10 relaxation (10 atoms, 160 k-points, 5 steps): 13 s on 16 vCPUs (AMD EPYC).", "r²SCAN+rVV10 single point with band energies (10 atoms, 180 k-points, bands at 112 k-points): 12 s on 16 vCPUs (AMD EPYC).", "Together these used 16 vCPU-minutes."]}}